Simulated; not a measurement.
{"fragment": "SiH2Cl2", "formula": "SiH2Cl2", "covered_by": "dmap*, 3 in the cell, or 1.9 a nm²", "abbreviations": {"dmap": "1-dimethylamino-2-propoxide, C5H12NO"}, "face": "NiSi(111)", "about": "Part of a network of reactions for the thermal atomic layer deposition of NiSi on itself. The slab was cut from the crystal at rev-vdW-DF2's lattice (a = 5.156, b = 3.364, c = 5.600 Å), and is 8.2 Å thick, with its lowest 57% of atoms held and Ni and Si outermost. In rev-vdW-DF2 it had the lowest surface energy, by only 1 to 3%, of 39 endings of 9 low-index faces that aren't polar, each in its smallest cell, at chemical potentials midway between those of the film's equilibria with its two neighbouring solids. In rev-vdW-DF2's tests of this slab with Cl, CO and an adatom, a finer k-mesh than the energies' moved an energy of adsorption by up to 0.01 eV (0.8%), a wider cell (where the site was the same) by 0.009 eV (0.7%), and more held layers by 0.03 eV (2.3%), where the percentages are of those energies' mean size.", "method": "Plane-wave PAW DFT in our DFT code. rev-vdW-DF2 made the structures and vibrations, from starts that learned potentials proposed, and r²SCAN+rVV10, optB88-vdW and RPBE are single points on those structures. optB88-vdW is close kin to rev-vdW-DF2, so their agreement shows little. RPBE has no dispersion, so it binds large fragments too weakly, to the slab and to each other. A star marks what is adsorbed. Energies are electronic, with no zero-point energy unless they say so. PET-MAD ran with D3 dispersion. The slab is Ni56Si64, with its lowest 68 atoms held, in a cell of 1.54 nm² by 27.5 Å, with a dipole correction. Its k-mesh is 2×2 shifted for structures and 3×3 shifted for energies, which are extrapolated from a Gaussian smearing of 0.2 eV. Each energy had a search for lower electronic states. rev-vdW-DF2's also tested for a magnet, and the other methods have spin only where it found one. In a bond or a structure the slab's atoms are marked (s) and the layer's (l), and z is from the slab's highest atom under the layer alone. Atoms count as bonded within 1.22 times the sum of their covalent radii plus 0.1 Å, and hollows of different stacking aren't told apart. Wavenumbers are with the slab held still, so by the reduced mass the stretch of a bond to one of its atoms is too low, by up to about half where that atom is much the lighter. The layer is held still too, so the stretch of a heavy atom's bond to one of its light atoms can be several times too low. The layer's copies are spectators, and whatever the equation names is added to them. Every structure has that same count, which stay whole on the slab but are arranged anew, and its energy is taken against the layer alone, as its own search arranged it, which needn't be the lowest way. What is added can squeeze the spectators into the rest of a small cell, which can cost more than on a wide face at this coverage. Only a metal atom that is added, bare or in a complex, may bond to spectators, and not if one of its ligands is their like. Any other bond to one counts as another species, and so as another step. Whether such a layer would form, or last at a process's temperature, isn't tested here.", "the_layer_alone_in_rev-vdW-DF2": {"copies_by_their_bonds": {"N to 1 Si; O to 1 Si": 3}}, "known_errors": ["Against 9 binding energies of H, O and small molecules on Ru, Rh and Ir, derived from measurements, the mean absolute error was 0.33 eV (29% of the mean size) in rev-vdW-DF2, 0.49 (43%) in r²SCAN+rVV10, 0.33 (29%) in optB88-vdW and 0.29 (25%) in RPBE. In rev-vdW-DF2, all of them were too strong. RPBE's error is mostly that of NH₃ and two alkanes, which it binds too weakly or not at all. In rev-vdW-DF2, 7 differences between them of over 0.2 eV (0.61 on average) were 25% off, and 100% had the right sign. So rev-vdW-DF2 missed our pass mark (0.2 eV and 25%, with differences under 50% off and 85% right in sign). Trends between faces are barely tested. No measured case had a halogen, a precursor or a large ligand, or was on Mo or a compound.", "That check is of clean faces. Among spectators only two values were checked, water's binding among O on Ru and CO's barrier to burning among O on Rh (with 0.44 of a layer, against the measured 0.5), and the mean absolute error was 0.18 eV (20% of the mean size) in rev-vdW-DF2, 0.33 (37%) in r²SCAN+rVV10, 0.18 (21%) in optB88-vdW and 0.27 (30%) in RPBE. These are too few for a pass.", "A lower arrangement may exist. A fragment that is no step's reactant has seldom had such a start.", "Of 161 random states and tops on covered faces, a search twice as long from another seed found one lower by over 0.1 eV for 29 (18%), by 1.12 eV at most, and only a higher one for 25. It found one for 1 of the 2 that had none.", "In 14 random cases with no spin in the narrower cells, VASP's r²SCAN+rVV10 gave the saddles' heights over their two ends within 0.008 eV of this program's on average (1.0% of their mean size), and 0.04 eV at worst."], "search": "The learned potential PET-MAD relaxed 56 starts, and then 32 changes to the lowest. The starts brought the free molecule down onto the layer or into a hole in it, or took its poses from the clean face, so a lower form may lie behind a barrier. Another learned potential relaxed the lowest again. DFT relaxed 4 of the proposed structures.", "reaction": "SiH2Cl2(g) → SiH2Cl2*", "its_energy_eV": {"covered": {"rev-vdW-DF2": -0.32, "r²SCAN+rVV10": -0.34, "optB88-vdW": -0.44, "RPBE": 0.18, "range": "0.62 eV, 194% of their mean size (0.12 eV without RPBE)", "signs": "differ, but only by RPBE's"}, "clean": {"rev-vdW-DF2": -0.4, "r²SCAN+rVV10": -0.42, "optB88-vdW": -0.49, "RPBE": 0.21}}, "in_rev-vdW-DF2": {"bonded": "it lies clear of the slab", "bonded_on_the_clean_face": "no bond to the slab", "bonds_to_the_slab_Å": "none, and the nearest contact is 3.97 Å", "own_bonds_Å": {"Cl1–Si2": 2.07, "Si2–H3": 1.48, "Si2–H4": 1.48, "Si2–Cl5": 2.06}, "bader_charge_e": -0.01, "bader_charges_e": {"Cl1": -0.75, "Si2": 2.74, "H3": -0.62, "H4": -0.63, "Cl5": -0.74}, "work_function_eV": {"the_layer_alone": 2.56, "with_it": 2.87}, "wavenumbers_cm-1": "14 34 36 41 54 91 181 493 542 581 690 833 914 2190 2214", "to_the_nearest_spectators_Å": ["Si2–H(l) 2.82", "Cl1–H(l) 2.87", "Cl5–H(l) 3.13"], "structure_Å": "Cl1 0.00 0.00 6.01; Si2 -0.24 -1.69 4.85; H3 0.26 -1.41 3.48; H4 -1.67 -2.07 4.90; Cl5 0.88 -3.21 5.69; H(l) -0.73 -3.73 2.96; H(l) -0.12 1.69 3.70; H(l) 2.85 -2.16 3.49"}, "notes": ["Some of the clean face's values are from a cell of another width."], "doubts": ["Some of these results are doubtful; see the notes after them."], "notes_on_the_results": {"doubts": ["In rev-vdW-DF2 1 of 4 starts of SiH2Cl2* didn't stay as they were. The lowest of those became SiHCl2* + H*, 0.64 eV below the given state, which may be short-lived."]}, "run_times": ["a search for a fragment's layers with the learned potential PET-MAD (272 atoms): 9,160 s on 16 vCPUs (AMD EPYC).", "anneals by molecular dynamics, and relaxations with a learned potential, and not DFT (177 atoms): 153 s on one shared H100.", "relaxations with a learned potential, and not DFT, 2 runs (177 to 182 atoms): 1 to 2 s each on one shared H100.", "rev-vdW-DF2 relaxation of a slab in our DFT code, 8 runs (177 to 182 atoms): 172 to 1,118 s each on 16 vCPUs (AMD EPYC, Intel Xeon).", "rev-vdW-DF2 single point on a slab in our DFT code, with a search for lower electronic states, 4 runs (177 to 182 atoms): 72 to 1,631 s each on 16 vCPUs (AMD EPYC, Intel Xeon).", "a search for a fragment's poses with the learned potential PET-MAD (125 atoms): 690 s on 16 vCPUs (AMD EPYC).", "a search for a fragment's poses among spectators with the learned potential PET-MAD (182 atoms): 858 s on 16 vCPUs (AMD EPYC).", "r²SCAN+rVV10 single point on a slab in our DFT code, with a search for lower electronic states, 2 runs (177 to 182 atoms): 320 to 1,168 s each on 16 vCPUs (AMD EPYC, Intel Xeon).", "optB88-vdW single point on a slab in our DFT code, with a search for lower electronic states, 2 runs (177 to 182 atoms): 117 to 128 s each on 16 vCPUs (Intel Xeon).", "RPBE single point on a slab in our DFT code, with a search for lower electronic states, 2 runs (177 to 182 atoms): 108 to 117 s each on 16 vCPUs (Intel Xeon).", "rev-vdW-DF2 force constants of an adsorbate by finite differences in our DFT code (182 atoms): 3,165 s on 16 vCPUs (Intel Xeon)."]}